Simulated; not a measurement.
{"formula": "FeVO4", "space_group": "C2/m", "property": "magnetic ground state among collinear orders", "method": {"name": "r²SCAN+U (U = 2.5 eV on Fe and 1 eV on V)", "program": "dft", "known_error": "On oxides and halides with a U in our tests, it told rightly whether a magnet has a net moment or is an antiferromagnet in 158 of 184, missed measured ordered moments by 0.3 μB on average, and gave an order to 10 of 11 that really have none. Its competing phases and elements may have used any of our builds. Put on one zero, their energies agreed within 0.13 meV per atom in nine of ten, but about one magnetic run in fifty ended in another state."}, "notes": ["The moments are spins alone, and a site's is that within a sphere whose radius is about 0.4 of its atom's shortest bond.", "A label such as O1 counts that element's sites, in the structure's order.", "In our tests on oxides, the gap in r²SCAN with a U missed measured ones by 0.5 eV on average, and was about as often too wide as too narrow."], "caution": "Some of these results are doubtful; see the notes after them.", "values": {"magnetic_order": "antiferromagnetic", "kind_of_order_is_decided_in_this_method": true, "net_moment_μB_per_formula_unit": 0.0, "site_moments_μB": {"Fe": [3.89, -3.89], "O1": [0.05, -0.05], "O2": [0.05, -0.05], "O3": [0.06, -0.06], "O4": [0.08, -0.08]}, "list_of_orders": [{"order": "the ground state's order (spins opposed in half of the Fe–Fe pairs at 3.11 Å, all at 3.67 Å, all at 5.31 Å, all at 6.11 Å and none at 6.97 Å)", "energy_meV_per_magnetic_atom": -105}, {"order": "spins opposed in half of the Fe–Fe pairs at 3.11 Å, all at 3.67 Å, all at 5.31 Å, none at 6.11 Å and none at 6.97 Å", "energy_meV_per_magnetic_atom": -104}, {"order": "spins opposed in half of the Fe–Fe pairs at 3.11 Å, all at 3.67 Å, all at 5.31 Å, none at 6.11 Å and all at 6.97 Å", "energy_meV_per_magnetic_atom": -104}, {"order": "spins opposed in half of the Fe–Fe pairs at 3.11 Å, all at 3.67 Å, none at 5.31 Å, all at 6.11 Å and none at 6.97 Å", "energy_meV_per_magnetic_atom": -104}, {"order": "parallel spins", "energy_meV_per_magnetic_atom": 0}]}, "structure": {"cell": {"a": 12.086, "b": 3.673, "c": 6.598, "beta": 107.2}, "sites": [["Fe", "4i", 0.2014, 0, 0.3041], ["V", "4i", 0.0994, 0, 0.7318], ["O", "4i", 0.0478, 0, 0.3492], ["O", "4i", 0.1364, 0, 0.9931], ["O", "4i", 0.2518, 0, 0.6487], ["O", "4i", 0.3729, 0, 0.3042]], "relaxed_in": "r²SCAN+U (U = 2.5 eV on Fe and 1 eV on V)", "starting_structure": "a calculated one from the Open Quantum Materials Database"}, "ground_state": {"method": "r²SCAN+U", "program": "dft", "energy_above_hull_meV_per_atom": 28}, "notes_on_the_results": {"notes": ["By their coarse meshes of k-points, the list's energies can be several meV off.", "Another structure of this formula, a measured one (COD 1525160) in space group P-1, lies 28 meV per atom below the crystal.", "Spins are opposed in half of the Fe–Fe pairs at 3.10 Å and in all at 3.67 Å. The spins form (110) layers 1.4 to 2.1 Å apart, two up and two down. The pairs that O bridges at over 140° are Fe–O–Fe at 3.67 Å (146°), all opposed.", "This is the lowest state found from 15 collinear starts. The list's distances and energies, per Fe, are from rougher runs with fewer k-points, on the structure relaxed from parallel spins. With the two compared states relaxed and with the full k-points, this state lies 112 meV per Fe below parallel spins. The list leaves out further states, from −104 up."]}}